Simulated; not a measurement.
{"formula": "MnSn", "space_group": "P6/mmm", "property": "orbital make-up of the electronic states", "method": {"name": "r²SCAN, with Löwdin's projections of the states", "program": "our DFT code", "known_error": "In our tests on 61 crystals, our DFT code and VASP agreed within 0.05 eV on a centre and 1 point on a share nine times in ten, but another choice of orbitals often changes a share by 10 to 60% of itself, and typically moves a centre by 0.1 eV, or by 0.3 for an early metal's d and 0.7 for a metal's p."}, "notes": ["Our DFT code projects the states on free atoms' orbitals, made orthogonal by Löwdin's method, and our own script averages over energy, so counts and shares are approximate.", "A shell's centre is the mean energy of the middle 80% of its filled states, over all its element's atoms, and its marks are the means around their 10% and 90% points. Its count includes its share of the bonds, so a formally empty shell has one too.", "Energies are from the Fermi level, and states are counted down to −12 eV, or −17 for Sn 5s and Sn 5p. A shell may have gaps between its marks, so its centre is a mean and needn't be a level. Weight in a distant band can pull a mark far out, and the centre too.", "Densities of states are of both spins, and are converged to about 5%, except beside narrow peaks and in dips. Those at the Fermi level are averaged over about 0.1 eV, so beside a steep edge they take in its tail.", "The rest of the states lies in shells that aren't named, such as most elements' outer s, or in no orbital, as between the atoms. Most metals' empty p shells aren't projected on, so their neighbours' counts and shares take in part of that weight.", "These states are calculated without spin–orbit coupling, which would split Sn 5p.", "The remaining notes are on the crystal's structure and ground state.", "r²SCAN puts grey tin, the reference for Sn, about 0.1 eV per atom too far below white tin, the metal (against the real difference in Mehl et al., arXiv:2010.07168). So a metal's formation energy can be about 0.1 eV too high for each Sn atom, as our fit to measured intermetallics also finds, with a wide scatter. That changes its energy above the hull only where elemental Sn is a competing phase.", "r²SCAN can give a metal moments that are too large, or that the real one lacks, and can choose the wrong order.", "r²SCAN's large moments on Mn made several metals' volumes over 5% too large in our tests."], "caution": "The crystal's structure or ground state is in some doubt; see the notes after the results.", "structure": {"cell": {"a": 5.524, "c": 4.559}, "sites": [["Mn", "3f", 0.5, 0, 0], ["Sn", "1a", 0, 0, 0], ["Sn", "2d", "1/3", "2/3", 0.5]], "relaxed_in": "r²SCAN", "starting_structure": "a calculated one from the Open Quantum Materials Database"}, "values": {"filled_shells": {"Mn 3d": {"electrons_per_atom": 5.7, "centre_eV": -2.74, "lower_mark_eV": -4.3, "upper_mark_eV": -0.8}, "Sn 5s": {"electrons_per_atom": 1.5, "centre_eV": -7.7, "lower_mark_eV": -9.9, "upper_mark_eV": -3.3}, "Sn 5p": {"electrons_per_atom": 2.9, "centre_eV": -3.13, "lower_mark_eV": -6.6, "upper_mark_eV": -0.8}}, "states_at_the_fermi_level_per_eV_per_atom": 0.41, "mean_states_per_eV_per_atom_in_ranges_from_the_fermi_level": {"−1.5 to 0 eV": 0.62, "−0.3 to 0 eV": 0.57, "0 to 0.3 eV": 0.42, "0 to 1.5 eV": 0.65}, "shares_at_the_fermi_level_percent": {"Mn 3d": 59, "Sn 5p": 31, "Sn 5s": 3, "the rest": 7}, "states_at_the_fermi_level_per_eV_per_atom_of_its_element": {"Mn 3d": 0.49, "Sn 5s": 0.026, "Sn 5p": 0.26}}, "ground_state": {"method": "r²SCAN", "program": "our DFT code", "energy_above_hull_meV_per_atom": 10, "magnetic_order": "antiferromagnetic"}, "notes_on_the_results": {"notes": ["Within 1.5 eV of the Fermi level the density of states, per eV and atom and averaged over about 0.1 eV, is highest (0.84) at +1.30 eV. Within 1.5 eV of the Fermi level it is lowest (0.37) at +0.10 eV.", "The remaining notes are on the crystal's structure and ground state.", "In its magnetic order, a distortion strains the crystal by up to 0.3% and shifts atoms by up to 0.05 Å, which is averaged out in the structure that is given."]}, "run_times": {"this_property": ["Our DFT code, r²SCAN single point with density of states (12 atoms, 224 k-points, 1,260-point k-mesh for the density of states, spin-polarised): 2.4 min on 16 vCPUs (AMD EPYC)."]}}